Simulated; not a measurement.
{"formula": "CrPd12Sn3", "space_group": "P4/mmm", "property": "electric field gradients and quadrupole couplings", "method": {"name": "r²SCAN", "program": "dft", "known_error": "In our tests on 74 crystals, none a known magnet or with a U, 83 quadrupole couplings lay typically 10% from the measured ones, but small ones can be far off, and in four salts with nearly degenerate d orbitals Fe's Mössbauer splittings were mostly 1.6 to 3 times too large."}, "notes": ["Spin–orbit coupling is left out, which can move the gradients at and beside Sn. In our tests it moved some heavy elements' by next to nothing, and Bi's in Bi₂Se₃ by over half.", "The gradients are those of the magnetic state, whose order, uneven filling of the orbitals or slight distortion can give a site a gradient or an asymmetry that the structure's symmetry forbids.", "The remaining notes are on the crystal's structure and ground state.", "r²SCAN puts the magnetic metals Cr, Fe and Co too low in energy beside many of their compounds, so one that has been made can seem unstable, most of all where that element is among its competing phases.", "r²SCAN can give a metal moments that are too large, or that the real one lacks, and can choose the wrong order."], "caution": "Some of these results are doubtful; see the notes after them.", "values": {"sites": null}, "structure": {"cell": {"a": 3.989, "c": 15.805}, "sites": [["Cr", "1a", 0, 0, 0], ["Pd", "1c", 0.5, 0.5, 0], ["Pd", "1d", 0.5, 0.5, 0.5], ["Pd", "2h", 0.5, 0.5, 0.2464], ["Pd", "4i", 0, 0.5, 0.1202], ["Pd", "4i", 0, 0.5, 0.3729], ["Sn", "1b", 0, 0, 0.5], ["Sn", "2g", 0, 0, 0.2462]], "relaxed_in": "r²SCAN", "starting_structure": "a calculated one from the Alexandria database"}, "ground_state": {"method": "r²SCAN", "program": "dft", "energy_above_hull_meV_per_atom": 15, "magnetic_order": "antiferromagnetic"}, "notes_on_the_results": {"notes": ["The gradients are for atoms at rest. Vzz is the tensor's principal value of largest size, in 10²¹ V/m², and η its asymmetry. C_Q is the size of eQVzz/h, for ⁵³Cr, which has spin 3/2 and Q = −150 mb (Stone, IAEA, INDC(NDS)-0833, 2021). A site's number counts its element's sites in the structure's order. None is given as a value, since a gradient at Cr didn't settle.", "The gradient at Cr didn't settle, since its Vzz of about +0.59 changes by 0.38 on a coarser mesh of k-points.", "Vzz at other sites: Pd1 −4.72, Pd2 −8.22, Pd3 −7.32, Pd4 −6.18, Pd5 −8.71, Sn1 −0.05, Sn2 −0.46. Vzz at Sn1 is unsure, since it changes much with the k-points.", "At another element's site that isn't called unsure, a coarser mesh of k-points may change the gradient by up to a quarter, or by 0.04 × 10²¹ V/m² where it is small."]}, "run_times": {"this_property": ["r²SCAN single point with electric field gradients, 2 runs (32 atoms, spin-polarised): 88 s (128 k-points) and 3.3 min (243 k-points) on 16 vCPUs."]}}